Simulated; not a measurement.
{"formula": "BaHI", "space_group": "P4/nmm", "property": "large polarons", "method": {"name": "r²SCAN+rVV10, by Fröhlich's model and Feynman's solution of it, from the band masses, the Born charges and the vibrations at Γ, with the response to a field in r²SCAN", "program": "dft", "known_error": "In our tests on six simple semiconductors and halides, the electrons' coupling lay within 20% of the value that follows from measurements in five (listed by Devreese, arXiv:cond-mat/0004497) and was half of it in CuCl (whose measured phonon we took from memory), and holes, edges of d or f bands and compounds of Pb, Bi or Po weren't tested."}, "notes": ["Spin–orbit coupling is left out. Where an edge is made of the levels of I, other than s levels, it can change that carrier's mass severalfold, and the other values change with the mass.", "Masses are in electron masses, at the polar phonons' energy from each band edge, and α is the Fröhlich coupling. The model leaves out short-range forces, which can trap a carrier whatever its α.", "The remaining notes are on the crystal's structure and ground state.", "The gap in r²SCAN+rVV10 is typically 20 to 30% too narrow, by our tests."], "structure": {"origin_choice": 2, "cell": {"a": 4.713, "c": 7.689}, "sites": [["Ba", "2c", 0.25, 0.25, 0.1731], ["H", "2a", 0.75, 0.25, 0], ["I", "2c", 0.25, 0.25, 0.6591]], "relaxed_in": "r²SCAN+rVV10", "starting_structure": "a measured one from the Crystallography Open Database"}, "values": {"electron_frohlich_coupling": 2.0, "electron_polaron_binding_meV": 71, "electron_polaron_mass_m_e": 0.7, "hole_frohlich_coupling": 2.44, "hole_polaron_binding_meV": 90, "hole_polaron_mass_m_e": 1.2, "mean_longitudinal_polar_phonon_meV": 35}, "ground_state": {"method": "r²SCAN+rVV10", "program": "dft", "energy_above_hull_meV_per_atom": 0, "magnetic_order": "none"}, "notes_on_the_results": {"notes": ["ε∞ is 4.23 and ε₀ is 9.10, and 1/ε∞ − 1/ε₀, as a mean over directions, is 0.126. The longitudinal polar modes that screen most lie between 13 and 110 meV. One mean stands for them only roughly.", "Electrons, at Z: the conductivity mass is 0.47, and α uses ⟨√m⟩² = 0.49. Summed over the polar modes, α is 2.00, and with a mean phonon of 34 meV the length √(ħ/2mω) is 15.1 Å. The polaron is bound by 71.0 meV, and its mass is 0.70.", "Holes, at Z: the conductivity mass is 0.73, and α uses ⟨√m⟩² = 0.76. Summed over the polar modes, α is 2.44, and with a mean phonon of 36 meV the length √(ħ/2mω) is 11.9 Å. The polaron is bound by 89.6 meV, and its mass is 1.2."]}, "run_times": {"this_property": ["r²SCAN+rVV10 finite-difference Γ-point phonons with their ground state (6 atoms, 75 k-points): 16 s on 16 vCPUs (AMD EPYC).", "r²SCAN DFPT permittivity and Born charges with their ground state (6 atoms, 75 k-points, further k-points of its own for the field's response): 18 s on 4 vCPUs (AMD EPYC).", "r²SCAN+rVV10 single point with band energies (6 atoms, 75 k-points, bands at 49 k-points): 9 s on 4 vCPUs (AMD EPYC).", "Together these used 6.1 vCPU-minutes."]}}